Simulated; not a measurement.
{"property": "hyperfine couplings of a paramagnetic defect, as ESR and ENDOR would see them", "host": "germanium", "formula": "Ge", "defect": "C on a site of Ge next to a vacancy of Ge", "symbol": "C_Ge–v_Ge", "charge": -1, "spin_S": "1/2", "method": "Every coupling is calculated by DFT, and not measured, in the plane-wave PAW program VASP 6.6.1 (a patched build), with the tensors as in Szász, Hornos, Marsman and Gali (Phys. Rev. B 88, 075202). Each is under its method's name: the screened hybrid HSE06; DD-PBE0, an unscreened hybrid with a share of 1/ε∞ = 0.065 of exact exchange (with ε∞ from HSE06 in our DFT code); the meta-GGA r²SCAN; or the GGA PBEsol. With less exact exchange a trapped carrier tends to spread further. The cell has 216 sites, on the measured lattice (at 298 K, doi:10.1107/S0021889875010965), with one mean-value k-point, a cutoff of 400 eV and the PAW files C and Ge_GW. The starting structure and the spin came from an earlier search over sites, shapes and spins, in r²SCAN and HSE06 in our DFT code. HSE06 relaxed it at that spin, aiming at forces under 0.05 eV/Å. Each method was then made self-consistent at that one structure and spin, from HSE06's orbitals. To show the one k-point's error, which is probably smaller in the hybrids, PBEsol was also run on a 2×2×2 Monkhorst–Pack mesh. The contact term includes VASP's perturbative term for the core's polarisation at C, which VASP finds with a GGA's potential in every method. It leaves out the frozen core's polarisation at Ge. No quadrupole coupling is given for Ge, as the field gradient there depends too much on the PAW file or on spin–orbit coupling. The calculation is scalar-relativistic, with no spin–orbit coupling, and so has no g shift and no orbital term. It has no vibrations either. Nuclear spins, moments and abundances are from EasySpin's table, after Stone (IAEA INDC(NDS)-0658 and 0650).", "lab_check": "For nuclei other than transition-metal guests' own, the method passed its check against 73 measured couplings of 45 centres: HSE06's median error in a coupling's size was 7%, with 65 within 30%. DD-PBE0's was 7%, r²SCAN's 10% and PBEsol's 19%. HSE06's median error in 16 measured quadrupole couplings' sizes was 8%, and 58 of 71 centres had the point group of their source's model. Signs weren't checked, and many of the measured values were read from abstracts or from others' tables. Another 8 measured centres have no finished calculation.", "known_error": "In tests in HSE06 on a few centres, the largest coupling of the atom with the most spin changed by up to 7% in a cell twice as large (5 centres, in SiC, AlN, Si₃N₄ and HfO₂), by up to 3% with a higher cutoff and finer grids (9 centres), and by under 1% when relaxed further (10). In the first two of those tests, weaker couplings changed by up to 11% and 6%. All of those were at the Γ point. For five more centres in smaller cells of InGaZnO₄, In₂O₃ and ZnO, three of them at a mean-value point, the higher cutoff and finer grids changed none by over 4%. In narrower gaps the spin reaches further, and the errors are larger: for Se⁺ in Si, in PBEsol, 512 sites on a mesh changed the nearest Si's coupling by about 20%, and a weaker one by over a factor of two. Each PAW file was tested on a few small radicals or free ions, against all-electron X2C in PySCF in the same functional, with the coupling's operator by our own code. Each isotope below has VASP's error in a for the worst test with s-like spin, and for the worst with pure p or d spin, whose a comes from polarisation alone, where there was such a test. Those errors are percentages of the all-electron HSE06 value, and a positive one lies on the side away from zero. With p or d spin, much of r²SCAN's and PBEsol's difference from HSE06 in a is this error in the core's treatment, so b and the atoms' spins compare the functionals more fairly. The field gradients weren't tested in that way. Quadrupole couplings of B, Zn, Ga, Ge and In may be somewhat off. Searching 61 defects again, with three times the random moves, found a lower state at 7 of their 183 stable charges (4%).", "definitions": "Couplings are for H = S·A·I, with the state's whole spin S, and include the sign of the isotope's magnetic moment. The isotropic part a is the contact term. The axial part b is half of the dipolar principal value of largest size, so an axial tensor has a + 2b along its axis and a − b across it. At g = 2, 28.0 MHz splits a line by 1 mT. Vzz is the electric field gradient's principal value of largest size, and η is |Vxx − Vyy|/|Vzz|. In the methods other than HSE06, b and Vzz are from the principal values whose axes lie nearest to HSE06's. An atom's spin is the net spin, in electrons, of all the space that is nearer to it than to any other atom, so a vacancy's is shared among its neighbours. The parts by angular momentum are those within its PAW sphere, which misses much of a diffuse orbital and can take in some of a neighbour's. Places are in Å from the defect's middle. They and the axes are in the Cartesian frame of the primitive cell below. A small v is a vacancy.", "notes": ["Another state, with S = 3/2, was relaxed too, and in HSE06 lies 0.14 eV above this one.", "In PBEsol the largest coupling of the atom with the most spin differs between the one k-point and the mesh by 31% of the larger, so the other methods' values may be rough too."], "structure_in_HSE06": {"in_words": "One C lies 0.55 Å from a 4-fold site of Ge, with 3 Ge at 1.99 to 2.00 Å. A 4-fold site of Ge is empty, 3.00 Å from the C.", "atoms_as_element_x_y_z_spin": ["C -0.87 0.87 0.87 0.62", "Ge -1.81 1.84 -0.60 -0.01", "Ge 0.60 1.83 1.81 -0.01", "Ge -1.82 -0.60 1.82 -0.01", "Ge 2.04 0.25 -2.05 0.00", "Ge -0.18 -2.23 -1.96 0.00", "Ge 1.96 -2.23 0.18 0.00"]}, "spin_on_all_atoms_by_element": {"HSE06": {"C": 0.62, "Ge": 0.38}, "DD-PBE0": {"C": 0.45, "Ge": 0.55}, "r²SCAN": {"C": 0.58, "Ge": 0.42}, "PBEsol": {"C": 0.34, "Ge": 0.66}, "PBEsol on the mesh": {"C": 0.24, "Ge": 0.76}}, "isotopes": {"¹³C": {"I": "1/2", "γ/2π_MHz/T": 10.708, "natural_abundance_percent": 1.07, "tests_on_radicals": {"with s-like spin": {"all_electron_a_in_HSE06_MHz": 288, "VASP's_error_percent": {"HSE06": 1, "r²SCAN": 9, "PBEsol": 5}}, "with pure p spin": {"all_electron_a_in_HSE06_MHz": 83.2, "VASP's_error_percent": {"HSE06": 5, "r²SCAN": 40, "PBEsol": 19}}, "VASP's_error_in_b_in_HSE06_percent": 3}}, "⁷³Ge": {"I": "9/2", "γ/2π_MHz/T": -1.49, "Q_barn": -0.19, "natural_abundance_percent": 7.73, "tests_on_radicals": {"with s-like spin": {"all_electron_a_in_HSE06_MHz": -209, "VASP's_error_percent": {"HSE06": 1, "r²SCAN": -2, "PBEsol": 1}}, "with pure p spin": {"all_electron_a_in_HSE06_MHz": -60.2, "VASP's_error_percent": {"HSE06": -3, "r²SCAN": -14, "PBEsol": 0}}, "VASP's_error_in_b_in_HSE06_percent": 1}}}, "about_the_shells": "No symmetry was imposed on the runs. The approximate point group has those of the crystal's operations that keep the nearby atoms within 0.07 Å (0.2 Å in a flexible network, if its bonds match), and the main spins and their couplings within 15%, in HSE06 or on a mesh if one was run. Spins and tensors are averaged over it, since the supercell and its k-point often have less symmetry than the defect. Where they split like nuclei by more than that, the group found is too low. A shell is the nuclei of one element that lie about as far from the defect's middle and whose principal values match within about 5% of the largest, by symmetry or by chance. Its values are their mean, and its place, neighbours and axis are those of one of them. Only the defect's own atoms, those with the most spin and the most strongly coupled are given, and none that lies nearly as close to the defect's image in the next cell. The values are for one frozen structure, whose spin can be gathered on fewer atoms than ESR finds. A real centre that hops or tunnels between like distortions shows their average, and one on another of the host's sites may differ.", "approximate_point_group": "Cs", "shells": [{"nucleus": "¹³C", "count": 1, "role": "the defect's own and the one with the most spin in HSE06", "place_Å": "-0.87 0.87 0.87", "neighbours": "3 Ge at 1.99 to 2.00 Å", "spin_on_each_atom": {"HSE06": 0.623, "DD-PBE0": 0.454, "r²SCAN": 0.583, "PBEsol": 0.343, "PBEsol on the mesh": 0.239}, "spin_in_its_sphere_in_HSE06": {"s": 0.024, "p": 0.308}, "isotropic_a_MHz": {"HSE06": 98.3, "DD-PBE0": 59.1, "r²SCAN": 140, "PBEsol": 43.4, "PBEsol on the mesh": 30.2}, "core's_part_of_a_in_HSE06_MHz": -65.1, "axial_b_MHz": {"HSE06": 53.4, "DD-PBE0": 40.0, "r²SCAN": 51.7, "PBEsol": 29.2, "PBEsol on the mesh": 20.1}, "principal_values_in_HSE06_MHz": [205, 44.9, 44.9], "axis_of_b_in_HSE06": "-0.57 0.59 0.57"}, {"nucleus": "⁷³Ge", "count": 2, "caution": "Some of these results are doubtful; see the notes after them.", "place_Å": "-3.37 3.37 0.57", "from_the_nearest_atom_with_the_most_spin_Å": 3.55, "neighbours": "4 Ge at 2.44 to 2.48 Å", "spin_on_each_atom": {"HSE06": 0.044, "DD-PBE0": 0.041, "r²SCAN": 0.043, "PBEsol": 0.035, "PBEsol on the mesh": 0.023}, "spin_in_its_sphere_in_HSE06": {"s": 0.005, "p": 0.026, "d": 0.001}, "isotropic_a_MHz": {"HSE06": -14.8, "DD-PBE0": -12.0, "r²SCAN": -14.9, "PBEsol": -12.0, "PBEsol on the mesh": -6.87}, "axial_b_MHz": {"HSE06": -2.89, "DD-PBE0": -2.6, "r²SCAN": -2.86, "PBEsol": -2.17, "PBEsol on the mesh": -1.35}, "principal_values_in_HSE06_MHz": [-20.6, -12.1, -11.8], "axis_of_b_in_HSE06": "-0.59 0.62 0.51", "notes_on_the_results": {"caution": ["Between the one k-point and the mesh, PBEsol differs by over a third in this shell's largest hyperfine coupling, so every method is rough there."]}}, {"nucleus": "⁷³Ge", "count": 1, "place_Å": "-3.37 0.56 3.37", "from_the_nearest_atom_with_the_most_spin_Å": 3.55, "neighbours": "4 Ge at 2.44 to 2.48 Å", "spin_on_each_atom": {"HSE06": 0.043, "DD-PBE0": 0.038, "r²SCAN": 0.042, "PBEsol": 0.033, "PBEsol on the mesh": 0.024}, "spin_in_its_sphere_in_HSE06": {"s": 0.004, "p": 0.025}, "isotropic_a_MHz": {"HSE06": -13.9, "DD-PBE0": -10.3, "r²SCAN": -13.7, "PBEsol": -9.12, "PBEsol on the mesh": -6.47}, "axial_b_MHz": {"HSE06": -2.74, "DD-PBE0": -2.41, "r²SCAN": -2.7, "PBEsol": -1.98, "PBEsol on the mesh": -1.43}, "principal_values_in_HSE06_MHz": [-19.3, -11.2, -11.0], "axis_of_b_in_HSE06": "0.59 -0.56 -0.59"}, {"nucleus": "⁷³Ge", "count": 3, "place_Å": "0.60 1.83 1.81", "from_the_nearest_atom_with_the_most_spin_Å": 1.99, "neighbours": "1 C at 1.99 Å and 3 Ge at 2.48 to 2.51 Å", "spin_on_each_atom": {"HSE06": -0.012, "DD-PBE0": -0.002, "r²SCAN": -0.015, "PBEsol": 0.003, "PBEsol on the mesh": 0.003}, "spin_in_its_sphere_in_HSE06": {"s": -0.004, "p": -0.019, "d": 0.01}, "isotropic_a_MHz": {"HSE06": 12.6, "DD-PBE0": 7.71, "r²SCAN": 9.01, "PBEsol": 5.55, "PBEsol on the mesh": 4.17}, "axial_b_MHz": {"HSE06": -0.51, "DD-PBE0": -0.21, "r²SCAN": -0.58, "PBEsol": -0.04, "PBEsol on the mesh": -0.08}, "principal_values_in_HSE06_MHz": [13.4, 12.8, 11.6], "axis_of_b_in_HSE06": "0.02 0.71 -0.71"}, {"nucleus": "⁷³Ge", "count": 1, "place_Å": "-4.78 -0.87 4.78", "from_the_nearest_atom_with_the_most_spin_Å": 5.81, "neighbours": "4 Ge at 2.45 to 2.46 Å", "spin_on_each_atom": {"HSE06": 0.013, "DD-PBE0": 0.011, "r²SCAN": 0.012, "PBEsol": 0.01, "PBEsol on the mesh": 0.01}, "spin_in_its_sphere_in_HSE06": {"s": 0.001, "p": 0.007}, "isotropic_a_MHz": {"HSE06": -3.04, "DD-PBE0": -2.79, "r²SCAN": -3.28, "PBEsol": -3.59, "PBEsol on the mesh": -1.43}, "axial_b_MHz": {"HSE06": -0.79, "DD-PBE0": -0.68, "r²SCAN": -0.76, "PBEsol": -0.55, "PBEsol on the mesh": -0.63}, "principal_values_in_HSE06_MHz": [-4.63, -2.37, -2.13], "axis_of_b_in_HSE06": "0.63 0.46 -0.63"}, {"nucleus": "⁷³Ge", "count": 2, "place_Å": "-4.79 4.78 -0.86", "from_the_nearest_atom_with_the_most_spin_Å": 5.8, "neighbours": "4 Ge at 2.44 to 2.46 Å", "spin_on_each_atom": {"HSE06": 0.016, "DD-PBE0": 0.015, "r²SCAN": 0.016, "PBEsol": 0.015, "PBEsol on the mesh": 0.009}, "spin_in_its_sphere_in_HSE06": {"s": 0.001, "p": 0.009}, "isotropic_a_MHz": {"HSE06": -2.36, "DD-PBE0": -2.19, "r²SCAN": -2.8, "PBEsol": -3.07, "PBEsol on the mesh": -2.05}, "axial_b_MHz": {"HSE06": -1.01, "DD-PBE0": -0.99, "r²SCAN": -1.03, "PBEsol": -0.92, "PBEsol on the mesh": -0.47}, "principal_values_in_HSE06_MHz": [-4.38, -1.46, -1.22], "axis_of_b_in_HSE06": "-0.62 0.67 -0.42"}, {"nucleus": "⁷³Ge", "count": 1, "place_Å": "-3.39 6.22 3.39", "from_the_nearest_atom_with_the_most_spin_Å": 6.43, "neighbours": "4 Ge at 2.44 to 2.45 Å", "spin_on_each_atom": {"HSE06": 0.009, "DD-PBE0": 0.011, "r²SCAN": 0.01, "PBEsol": 0.011, "PBEsol on the mesh": 0.008}, "spin_in_its_sphere_in_HSE06": {"s": 0.001, "p": 0.006}, "isotropic_a_MHz": {"HSE06": -2.13, "DD-PBE0": -1.61, "r²SCAN": -2.38, "PBEsol": -1.6, "PBEsol on the mesh": -0.94}, "axial_b_MHz": {"HSE06": -0.61, "DD-PBE0": -0.79, "r²SCAN": -0.69, "PBEsol": -0.8, "PBEsol on the mesh": -0.41}, "principal_values_in_HSE06_MHz": [-3.35, -1.53, -1.5], "axis_of_b_in_HSE06": "-0.53 0.66 0.53"}, {"nucleus": "⁷³Ge", "count": 2, "place_Å": "-6.21 3.38 3.38", "from_the_nearest_atom_with_the_most_spin_Å": 6.42, "neighbours": "4 Ge at 2.45 Å", "spin_on_each_atom": {"HSE06": 0.008, "DD-PBE0": 0.01, "r²SCAN": 0.009, "PBEsol": 0.01, "PBEsol on the mesh": 0.007}, "spin_in_its_sphere_in_HSE06": {"s": 0.001, "p": 0.005}, "isotropic_a_MHz": {"HSE06": -1.99, "DD-PBE0": -1.39, "r²SCAN": -2.17, "PBEsol": -1.15, "PBEsol on the mesh": -0.69}, "axial_b_MHz": {"HSE06": -0.56, "DD-PBE0": -0.71, "r²SCAN": -0.63, "PBEsol": -0.71, "PBEsol on the mesh": -0.42}, "principal_values_in_HSE06_MHz": [-3.11, -1.44, -1.43], "axis_of_b_in_HSE06": "-0.55 0.67 0.50"}], "agreement_between_methods": {"about": "Each is against HSE06. The overlap is 1 − Σ|s − s′|/Σ(|s| + |s′|) over all atoms, and is 1 where their spins are the same. The counts and the mean are over the shells above that have a principal value of 5 MHz or more in HSE06, and the mean is of the changes' sizes, in the principal value whose axis lies nearest to that of HSE06's largest.", "DD-PBE0": {"overlap_of_the_atoms'_spins": 0.83, "shells_with_the_same_sign_of_a": "4 of 4", "same_strongest_shell": true, "mean_change_in_the_largest_principal_value_percent": 28}, "r²SCAN": {"overlap_of_the_atoms'_spins": 0.95, "shells_with_the_same_sign_of_a": "4 of 4", "same_strongest_shell": true, "mean_change_in_the_largest_principal_value_percent": 12}, "PBEsol": {"overlap_of_the_atoms'_spins": 0.7, "shells_with_the_same_sign_of_a": "4 of 4", "same_strongest_shell": true, "mean_change_in_the_largest_principal_value_percent": 40}}, "host_crystal": {"space_group": "Fd-3m", "primitive_cell_Å": ["0.0000 2.8289 -2.8289", "-2.8285 -2.8288 0.0000", "0.0000 2.8289 2.8289"], "supercell_matrix": [[3, 6, 3], [3, 0, 3], [3, 0, -3]], "nearest_image_Å": 17}, "run_times": ["a rough start in PBEsol or PBEsol+U, an HSE06 relaxation, and the couplings in HSE06 and then in the three other methods, and in PBEsol on a mesh, in VASP (215 atoms): 17,955 s on 32 vCPUs (AMD EPYC).", "a rough start in PBEsol or PBEsol+U and an HSE06 relaxation of the other state, in VASP (215 atoms): 9,576 s on 32 vCPUs (AMD EPYC)."]}